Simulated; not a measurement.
{"formula": "Ca6PdZn5", "space_group": "Cmmm", "property": "orbital make-up of the electronic states", "method": {"name": "r²SCAN, with Löwdin's projections of the states", "program": "our DFT code", "known_error": "In our tests on 61 crystals, our DFT code and VASP agreed within 0.05 eV on a centre and 1 point on a share nine times in ten, but another choice of orbitals often changes a share by 10 to 60% of itself, and typically moves a centre by 0.1 eV, or by 0.3 for an early metal's d and 0.7 for a metal's p."}, "notes": ["Our DFT code projects the states on free atoms' orbitals, made orthogonal by Löwdin's method, and our own script averages over energy, so counts and shares are approximate.", "A shell's centre is the mean energy of the middle 80% of its filled states, over all its element's atoms, and its marks are the means around their 10% and 90% points. Its count includes its share of the bonds, so a formally empty shell has one too.", "In our tests against measurement (in arXiv:1505.05245 and arXiv:2007.11150), r²SCAN put the d states of Zn and Cd 1.6 to 3.2 eV too high.", "Energies are from the Fermi level, and states are counted down to −12 eV, or −17 for Zn 3d. A shell may have gaps between its marks, so its centre is a mean and needn't be a level. Weight in a distant band can pull a mark far out, and the centre too.", "Densities of states are of both spins, and are converged to about 5%, except beside narrow peaks and in dips. Those at the Fermi level are averaged over about 0.1 eV, so beside a steep edge they take in its tail.", "The empty d shell of Ca is projected on for the shares, and not for the counts.", "The d shell of Ca is wide enough to take in part of the neighbours' states, so its weight at the Fermi level can be too high."], "caution": "Some of these results are doubtful; see the notes after them.", "values": {"filled_shells": {"Pd 4d": {"electrons_per_atom": 9.7, "centre_eV": -2.66, "lower_mark_eV": -2.9, "upper_mark_eV": -2.3}, "Zn 3d": {"electrons_per_atom": 10.0, "centre_eV": -7.2, "lower_mark_eV": -7.3, "upper_mark_eV": -7.1}}, "states_at_the_fermi_level_per_eV_per_atom": 0.67, "mean_states_per_eV_per_atom_in_ranges_from_the_fermi_level": {"−1.5 to 0 eV": 0.5, "−0.3 to 0 eV": 0.75, "0 to 0.3 eV": 0.58, "0 to 1.5 eV": 0.51}, "shares_at_the_fermi_level_percent": {"Ca 3d": 48, "Pd 4d": 2, "the rest": 50}, "states_at_the_fermi_level_per_eV_per_atom_of_its_element": {"Ca 3d": 0.65, "Pd 4d": 0.14, "Zn 3d": 0.006}}, "structure": {"cell": {"a": 5.128, "b": 15.378, "c": 7.252}, "sites": [["Ca", "4k", 0, 0, 0.2429], ["Ca", "8n", 0, 0.3365, 0.2469], ["Pd", "2b", 0.5, 0, 0], ["Zn", "2c", 0.5, 0, 0.5], ["Zn", "4i", 0, 0.1719, 0], ["Zn", "4j", 0, 0.1674, 0.5]], "relaxed_in": "r²SCAN", "starting_structure": "a calculated one from the Alexandria database"}, "ground_state": {"method": "r²SCAN", "program": "our DFT code", "energy_above_hull_meV_per_atom": 55, "magnetic_order": "none"}, "notes_on_the_results": {"notes": ["Within 1.5 eV of the Fermi level the density of states, per eV and atom and averaged over about 0.1 eV, is highest (0.79) at −0.25 eV. Within 1.5 eV of the Fermi level it is lowest (0.24) at the lower end of that range.", "The rest of the states lies in shells that aren't named, such as most elements' outer s, or in no orbital, as between the atoms. At the Fermi level it is so large that the named shells are a poor description. Most metals' empty p shells aren't projected on, so their neighbours' counts and shares take in part of that weight."]}, "run_times": {"this_property": ["Our DFT code, r²SCAN single point with density of states, 2 runs (12 atoms, 245 k-points, 1,764-point k-mesh for the density of states): 40 to 44 s each on 16 vCPUs (AMD EPYC).", "Of these, the runs added for the analysis of the shells (methods run: r²SCAN) used 11 vCPU-minutes.", "Of these, the runs added for the analysis of the Fermi level (methods run: r²SCAN) used 12 vCPU-minutes.", "A calculation may also rest on runs that weren't added for it."]}}